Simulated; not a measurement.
{"formula": "Cd2P3Cl", "space_group": "C2/c", "property": "elastic stiffness", "method": {"name": "r²SCAN, from the stresses under strains of about 1% with the atoms relaxed, at 0 K", "program": "dft", "known_error": "In our tests of r²SCAN on semiconductors and insulators without moments, the bulk modulus was typically 6% from the measured one (167 crystals), and the shear modulus 4%, mostly too high (57)."}, "notes": ["The constants are the independent ones, in Voigt's notation, with x along a and y in the plane of a and b.", "The first three moduli are a polycrystal's, as Hill's means of Reuss's and Voigt's bounds, and they give the sound speeds and the Debye temperature. The hydrostatic bulk modulus is a single crystal's, in the limit of zero pressure. The minimum conductivity is Cahill's estimate of what vibrations alone would carry in the same solid fully disordered, at high temperature, and isn't the crystal's.", "An elastically stable crystal can still have unstable vibrations.", "The remaining notes are on the crystal's structure and ground state.", "The gap in r²SCAN is typically 20 to 30% too narrow, by our tests."], "values": {"bulk_modulus_GPa": 49.1, "shear_modulus_GPa": 25.4, "young_modulus_GPa": 64.9, "poisson_ratio": 0.28, "elastically_stable": true, "elastic_constants_GPa": {"C11": 88.7, "C12": 46.5, "C13": 25.1, "C22": 75.7, "C23": 29.3, "C33": 84.8, "C44": 26.7, "C55": 22.7, "C66": 32.9, "C15": -6.2, "C25": -5.3, "C35": -6.7, "C46": -5.3}, "density_g_per_cm3": 4.32, "hydrostatic_bulk_modulus_GPa": 48.1, "bulk_modulus_bounds_GPa": [48.1, 50.1], "shear_modulus_bounds_GPa": [24.4, 26.3], "universal_anisotropy_index": 0.45, "bulk_over_shear_modulus": 1.94, "young_moduli_along_x_y_z_GPa": [59.2, 47.9, 71.8], "linear_compressibilities_along_x_y_z_per_TPa": [5.73, 6.93, 8.14], "longitudinal_sound_speed_km_per_s": 4.38, "transverse_sound_speed_km_per_s": 2.42, "mean_sound_speed_km_per_s": 2.7, "debye_temperature_K": 284, "minimum_lattice_thermal_conductivity_W_per_m_K": 0.64}, "structure": {"cell": {"a": 8.027, "b": 9.055, "c": 7.6, "beta": 100.58}, "sites": [["Cd", "8f", 0.2433, 0.1514, 0.2868], ["P", "4e", 0, 0.8038, 0.25], ["P", "8f", 0.1159, 0.0463, 0.9653], ["Cl", "4e", 0, 0.3636, 0.25]], "relaxed_in": "r²SCAN", "starting_structure": "a calculated one from the Materials Project"}, "ground_state": {"method": "r²SCAN", "program": "dft", "energy_above_hull_meV_per_atom": 2, "magnetic_order": "none"}, "run_times": {"this_property": ["r²SCAN relaxation in a fixed cell for the elastic constants, 9 runs (12 atoms, 75 k-points): from 12 s (5 steps) to 21 s (6 steps) on 16 vCPUs (AMD EPYC), summing to 2.2 min."]}}